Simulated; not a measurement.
{"property": "capture of carriers at a defect's level", "host": "cubic BN", "formula": "BN", "space_group": "F-43m", "defect": "Co on a site of B", "symbol": "Co_B", "level": "(0/-1)", "series": ["Capture at the levels of Co_B in cubic BN", "Capture at the (0/-1) level of Co_B in cubic BN, alone and with a neighbouring defect", "Capture at the (0/-1) level of defects on a site of B in cubic BN", "Capture at the (0/-1) level of Co on a cation's site, in several hosts"], "method": "Every value is calculated by DFT, and not measured, in our plane-wave PAW DFT code. Each is under its method's name: the screened hybrid HSE06; DD-r²SCAN, which is r²SCAN with a share of 1/ε∞ = 0.224 of unscreened exact exchange; the middle-range hybrid HISS; or plain r²SCAN, whose gap is too narrow. The cell has 216 sites, on r²SCAN's lattice, with one mean-value k-point and smooth cutoffs centred on 480 eV (HSE06 and HISS) and 510 eV (DD-r²SCAN and r²SCAN). Each charge's start came from a search of many sites, shapes and spins in r²SCAN and HSE06. HSE06 relaxed those starts. To find two states that a downhill path joins, one charge's structure is then given the other charge and relaxed. Each method relaxed both states at those spins, and followed each along the line through the minima, with closed shells kept unpolarised. Lower electronic states were searched for at both minima's structures, and not at the other points. The points take a looser SCF tolerance than the default, which moved a test's energy by under 0.2 meV. Where the carrier leaves its orbital on the defect, the difference of the two curves is extended as a straight line. Levels have Kumagai and Oba's correction (Phys. Rev. B 89, 195205), and count from that method's own band edges. The ions beyond the cell are added, as a second vibration that a point charge displaces, to the relaxation energies, Huang–Rhys factors, light, barriers and cross-sections. Cross-sections follow Alkauskas, Yan and Van de Walle (Phys. Rev. B 90, 075202), on each method's anharmonic curves. All take HSE06's electron–phonon coupling with the bands within 26 meV of the edge, uncorrected for the cell's charge, and a point charge's Sommerfeld factor at HSE06's harmonic mean mass. That analysis is by our own code. There is no spin–orbit coupling, dispersion term, vibrational entropy or narrowing of the gap by vibrations.", "lab_check": {"result": "This kind missed most of the marks that were set before it was compared with measurements. Only its levels passed. The figures are HSE06's, mostly for Si, Ge and GaN, and no gate oxide or silicon nitride was checked.", "levels": "Passed in HSE06 and DD-r²SCAN, and missed in the other two. 55 of 57 were found, and missed by 0.13 eV on average (10% of the gap), and by up to 0.67. DD-r²SCAN's missed by 0.13, HISS's by 0.18 and r²SCAN's by 0.28. Differences within a host missed by 0.14 eV, which is 90% of their mean size, though those over 0.2 eV had the right sign in 93% of pairs. The only three in oxides (Ga₂O₃ and ZnO) were all about 0.4 eV too shallow (34 to 71% of their depth). HSE06's gaps of GaN and AlN are 8% too narrow, and the other hybrids' 5 to 16% too wide. Oxides' gaps may be further off.", "relaxation_energies": "Missed. 20 were too large by 0.17 eV on average (53% of the measured mean), as an offset and not a factor, and the other hybrids' were larger still. In GaN about 0.07 eV of that comes from how the measured ones are defined. Changes within a host were good to 28%, and those over 0.1 eV had the right sign in 96% of pairs. Ten phonon energies were 37% too low, largely as they leave out the ions beyond the cell.", "light": "Missed. All 16 energies were too low, by 0.45 eV on average (17%; DD-r²SCAN's missed by 12% and HISS's by 11%) and by up to 1.3 in ZnO, though changes over 0.2 eV within a host all had the right sign. Ten widths in GaN were within 11% on average, but their order was unreliable.", "cross_sections": "Missed badly. 30 of 44 got a value. The 16 that release under three times their relaxation energy were off by a median factor of 10, and by up to 10⁵. The other 14 were off by a median factor of about 6,000, and by up to 10¹⁰ or more, nearly all too low, as were all 7 at attractive centres.", "barriers": "Missed. The cross-sections' own had a value for only 11, which missed by 0.02 eV on average, or as much as their size. Of the 16 classical barriers on the curves, 8 were under 0.1 eV, and the rest were 0.12 to 2.3 eV. So a high barrier or a small cross-section here doesn't show that the real capture is slow."}, "known_error": "A random sample, of 69 levels of 25 defects, was repeated in HSE06 in a cell about twice as large, at one k-point. In gaps over 2 eV the levels moved by 0.3% of the gap on average, the relaxation energies by 1.5% of their mean and the barriers by 5% of theirs. In narrower gaps those were 1.3%, 7% and 27%, the last mostly in a few cases. Cross-sections typically moved under twofold, but at worst by over 10⁵ (in Ge). By the later, fuller set of those repeats, about one in nine distances between the minima, and one in seven Huang–Rhys factors, moved by 10% or more. Searching 26 crossings in all coordinates changed their barriers by about 20% of their mean, and lowered 5 by over 0.1 eV. In a small cell, VASP's HSE06 repeated 172 sums of the two relaxation energies to 0.3% of their mean in the wider gaps, and to 0.5% in the narrower. In one more it ended in another electronic state, and was 55% higher. A barrier that rests on an extended curve is rough. Searching 47 defects again, with three times the random moves, found a state that was over 0.1 eV lower at 5 of their 154 stable charges (3%), all in oxides.", "definitions": "Q is the mass-weighted distance along the straight line from the higher charge's minimum (x = 0) to the lower's (x = 1). A charge's relaxation energy is its energy at the other's structure above its own minimum. Its phonon energy is from the cell's curvature along Q about that minimum, and its Huang–Rhys factor counts the phonons in its relaxation. A barrier on the curves is the least classical energy at which the two states meet, with the carrier at its band's edge. Tunnelling or a crossing off the line can make a real activation energy far lower, and a repulsive centre's field adds to it. Marcus's is (released − λ)²/4λ, for the mean relaxation energy λ, where the two are within twofold. A capture is inverted if it releases more than the final charge's relaxation energy. Light's energies are vertical ones, between the level and that band's edge. They're given where they lie in the gap and both charges keep the carrier on the defect, and don't show that it glows. A width is at half height, for a Gaussian. It takes one vibration along the line for all those in the cell, and so is narrower than they would give wherever soft and stiff ones both take part. A cross-section is for direct capture by many phonons alone, into one final structure, and is the coefficient over √(3kT/m), with the density-of-states mass. It leaves out capture through excited or hydrogen-like states, other vibrations, Auger capture and light, so a real one can be far larger. The carrier is taken to be in its band, though many oxides trap holes by themselves. A host's atom between the sites, with an empty site beside it, has sometimes just swung aside by about 1 Å, with its bonds whole. A small v is a vacancy.", "band_gap_eV": {"HSE06": 5.79, "DD-r²SCAN": 6.68, "HISS": 6.65, "r²SCAN": 5.0}, "level_above_valence_band_eV": {"HSE06": 2.13, "DD-r²SCAN": 2.33, "HISS": 2.31, "r²SCAN": 1.95}, "distance_between_the_minima_u½Å": {"HSE06": 0.68, "DD-r²SCAN": 0.65, "HISS": 0.69, "r²SCAN": 0.57}, "longest_move_of_an_atom_Å": {"HSE06": 0.1, "DD-r²SCAN": 0.09, "HISS": 0.1, "r²SCAN": 0.06}, "part_of_each_relaxation_energy_from_ions_beyond_the_cell_eV": 0.15, "states": [{"charge": 0, "net_spin_μB": 2, "structure_in_HSE06": "One Co lies on a 4-fold site of B, with 4 N at 1.76 to 1.79 Å.", "relaxation_energy_eV": {"HSE06": 0.51, "DD-r²SCAN": 0.52, "HISS": 0.56, "r²SCAN": 0.46}, "phonon_energy_meV": {"HSE06": 82, "DD-r²SCAN": 86, "HISS": 86, "r²SCAN": 88}, "Huang_Rhys_factor": {"HSE06": 5.3, "DD-r²SCAN": 5.3, "HISS": 5.7, "r²SCAN": 4.4}}, {"charge": -1, "net_spin_μB": 3, "structure_in_HSE06": "One Co lies on a 4-fold site of B, with 4 N at 1.82 Å.", "relaxation_energy_eV": {"HSE06": 0.55, "DD-r²SCAN": 0.57, "HISS": 0.61, "r²SCAN": 0.49}, "phonon_energy_meV": {"HSE06": 86, "DD-r²SCAN": 91, "HISS": 89, "r²SCAN": 94}, "Huang_Rhys_factor": {"HSE06": 5.6, "DD-r²SCAN": 5.5, "HISS": 6.0, "r²SCAN": 4.5}}], "electron_capture": {"reaction": "Co_B(0) + e⁻ → Co_B(-1)", "centre": "neutral", "energy_released_eV": {"HSE06": 3.66, "DD-r²SCAN": 4.34, "HISS": 4.34, "r²SCAN": 3.04}, "barrier_on_the_curves_eV": {"HSE06": "over 2.5", "DD-r²SCAN": "over 2.5", "HISS": "over 2.5", "r²SCAN": "over 2.5"}, "Marcus's_barrier_eV": {"HSE06": "over 2.5", "DD-r²SCAN": "over 2.5", "HISS": "over 2.5", "r²SCAN": "over 2.5"}, "emitted_light_eV": {"HSE06": 3.11, "DD-r²SCAN": 3.78, "HISS": 3.74, "r²SCAN": 2.56}, "its_width_at_0_K_eV": {"HSE06": 0.57, "DD-r²SCAN": 0.6, "HISS": 0.61, "r²SCAN": 0.56}, "absorbed_light_that_frees_the_carrier_eV": {"HSE06": 4.17, "DD-r²SCAN": 4.87, "HISS": 4.9, "r²SCAN": 3.5}, "doubts_on_the_cross_section": "In HSE06 the capture releases over three times its relaxation energy, where one vibration gives far too little, and other routes usually take over. The coupling is that of one of several orbitals of nearly the same energy, so the carrier's own may differ.", "direct_multiphonon_cross_section_at_300_K_cm²": {"HSE06": "under 1e-24", "DD-r²SCAN": "under 1e-24", "HISS": "under 1e-24", "r²SCAN": "under 1e-24"}, "in_HSE06": {"coupling_eV_per_u½Å": 0.049, "coupling_taken_at": "Co_B(-1)", "Sommerfeld_factor_at_300_K": 1.0}}, "hole_capture": {"reaction": "Co_B(-1) + h⁺ → Co_B(0)", "centre": "attractive", "energy_released_eV": {"HSE06": 2.13, "DD-r²SCAN": 2.33, "HISS": 2.31, "r²SCAN": 1.95}, "barrier_rests_on_an_extended_curve_in": "HSE06, DD-r²SCAN, HISS and r²SCAN", "Marcus's_barrier_eV": {"HSE06": 1.21, "DD-r²SCAN": 1.46, "HISS": 1.28, "r²SCAN": 1.16}, "emitted_light_eV": {"HSE06": 1.62, "DD-r²SCAN": 1.81, "HISS": 1.75, "r²SCAN": 1.49}, "its_width_at_0_K_eV": {"HSE06": 0.53, "DD-r²SCAN": 0.55, "HISS": 0.56, "r²SCAN": 0.52}, "absorbed_light_that_frees_the_carrier_eV": {"HSE06": 2.68, "DD-r²SCAN": 2.9, "HISS": 2.92, "r²SCAN": 2.44}, "doubts_on_the_cross_section": "In HSE06 the capture releases over three times its relaxation energy, where one vibration gives far too little, and other routes usually take over. An attractive centre often captures much faster through its hydrogen-like states.", "direct_multiphonon_cross_section_at_300_K_cm²": {"HSE06": 2.6e-19, "DD-r²SCAN": 3.6e-20, "HISS": 1.2e-19, "r²SCAN": 8.7e-19}, "its_range_among_the_hybrids_in_decades": 0.9, "in_HSE06": {"coupling_eV_per_u½Å": 0.06, "coupling_taken_at": "Co_B(0)", "Sommerfeld_factor_at_300_K": 16.0, "coefficient_at_300_K_cm³_per_s": 3e-12, "cross_section_cm²": {"150 K": 4.3e-19, "450 K": 2.9e-19}, "its_activation_energy_near_300_K_eV": -0.01}}, "agreement_between_methods": {"the_level_lies": {"in the gap's lower half": "HSE06, DD-r²SCAN, HISS and r²SCAN"}, "the_lower_barrier_on_the_curves_is": {"the hole's": "HSE06, DD-r²SCAN, HISS and r²SCAN"}, "the_electron's_capture_is": {"inverted": "HSE06, DD-r²SCAN, HISS and r²SCAN"}, "the_hole's_capture_is": {"inverted": "HSE06, DD-r²SCAN, HISS and r²SCAN"}, "range_of_λ_among_the_hybrids_as_percent_of_its_mean": 10}, "atoms_in_HSE06": {"orbital_that_takes_the_carrier": "By Löwdin's projections at x = 0.5 and one k-point, which can make like atoms differ, it has 44% on Co1 (mostly d), 27% on N1 (mostly p), 6% on N2 (mostly p) and 5% on N3 (mostly p), and 2% on the half of the atoms that is furthest from the defect.", "bonds_and_near_distances_that_change_most_Å_from_0_to_-1": ["N1–Co1 1.761 → 1.816", "B3–N1 1.550 → 1.503", "N1–B4 1.549 → 1.503", "B1–N2 1.544 → 1.503", "B2–N3 1.543 → 1.503", "N1–B5 1.541 → 1.503"], "columns": "atom | place at x = 0, in Å from the defect's middle | move to x = 1, in Å | moments at x = 0 and 1, in μB | Bader charges likewise", "nearest_atoms": ["Co1 | 0.00 0.00 0.00 | 0.02 -0.02 -0.02 | 1.59 2.34 | 1.23 1.10", "N1 | 1.02 -1.01 -1.02 | 0.05 -0.06 -0.05 | -0.06 0.09 | -1.90 -2.17", "N2 | -1.00 0.99 -1.09 | -0.03 0.03 0.01 | 0.09 0.09 | -2.06 -2.17", "N3 | 1.09 0.99 1.00 | -0.01 0.03 0.02 | 0.09 0.09 | -2.06 -2.17", "N4 | -1.01 -1.08 1.01 | -0.02 0.01 0.02 | 0.11 0.08 | -2.08 -2.17", "B1 | -1.81 1.80 -0.05 | 0.00 0.00 -0.01 | 0.00 0.01 | 2.23 2.24", "B2 | 0.05 1.80 1.81 | 0.01 0.00 0.00 | 0.00 0.01 | 2.23 2.24", "B3 | 1.85 -1.85 -0.02 | 0.00 0.00 -0.03 | 0.00 0.01 | 2.23 2.24", "B4 | 0.02 -1.85 -1.85 | 0.03 0.00 0.00 | 0.00 0.01 | 2.23 2.24", "B5 | 1.86 -0.02 -1.86 | 0.00 -0.04 0.00 | 0.01 0.01 | 2.24 2.24"]}, "curves_in_HSE06": {"columns": "x | Q in u½Å | the cell's energy in eV above its own minimum, of Co_B(0) | of Co_B(-1). Brackets mark a point that the curve leaves out, as one charge's electrons are changing their state there or before it, and a dash one that wasn't obtained.", "points": ["-2.66 | -1.80 | 2.600 | 5.197", "-1.95 | -1.32 | 1.400 | 3.406", "-1.28 | -0.86 | 0.600 | 2.043", "-0.62 | -0.42 | 0.141 | 1.039", "0.00 | 0.00 | 0.000 | 0.398", "0.25 | 0.17 | 0.023 | 0.224", "0.50 | 0.34 | 0.091 | 0.100", "0.75 | 0.51 | 0.204 | 0.025", "1.00 | 0.68 | 0.362 | 0.000", "1.59 | 1.07 | (0.763) | 0.141", "2.22 | 1.50 | – | 0.601", "2.86 | 1.93 | – | 1.401", "3.53 | 2.38 | – | 2.601"]}, "host_crystal": {"primitive_cell_Å": ["1.8049 -1.8049 0.0000", "-1.8049 0.0000 -1.8049", "1.8049 1.8049 0.0000"], "supercell_matrix": [[-3, 0, 3], [-3, 0, -3], [-3, -6, -3]], "nearest_image_Å": 10.8, "means_over_directions_in_r²SCAN": {"optical_permittivity": 4.46, "static_permittivity": 6.93, "mean_longitudinal_optical_phonon_meV": 161}, "masses_of_one_band_and_valley_in_HSE06": {"electron": {"density_of_states": 0.41, "harmonic_mean": 0.37}, "hole": {"density_of_states": 1.0, "harmonic_mean": 0.49}}}, "run_times": ["HSE06 relaxation and search for lower electronic states in our DFT code, 3 runs (216 atoms): 21 to 54 s each on one H100.", "HSE06 in our DFT code: both charges' relaxations, the points of both curves, and the searches for lower electronic states (216 atoms): 221 s on one H100.", "HSE06 relaxation of the perfect supercell, and band edges in the primitive cell, in our DFT code (216 atoms): 10 s on one H100.", "HSE06 electron–phonon couplings with the band edges in our DFT code (216 atoms): 111 s on one H100.", "DD-r²SCAN in our DFT code: both charges' relaxations, the points of both curves, and the searches for lower electronic states (216 atoms): 262 s on one H100.", "DD-r²SCAN relaxation of the perfect supercell, and band edges in the primitive cell, in our DFT code (216 atoms): 12 s on one H100.", "HISS in our DFT code: both charges' relaxations, the points of both curves, and the searches for lower electronic states (216 atoms): 313 s on one H100.", "HISS relaxation of the perfect supercell, and band edges in the primitive cell, in our DFT code (216 atoms): 22 s on one H100.", "r²SCAN in our DFT code: both charges' relaxations, the points of both curves, and the searches for lower electronic states (216 atoms): 717 s on 32 vCPUs (AMD EPYC 9755).", "r²SCAN relaxation of the perfect supercell, and band edges in the primitive cell, in our DFT code (216 atoms): 12 s on 32 vCPUs (AMD EPYC 9755)."]}